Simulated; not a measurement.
{"formula": "LaCrO4Br", "space_group": "C2/m", "property": "electric field gradients and quadrupole couplings", "method": {"name": "r²SCAN", "program": "dft", "known_error": "In our tests on 74 crystals, 83 quadrupole couplings of various elements lay typically 10% from the measured ones, and within 25% four times in five, though small ones can be far off."}, "notes": ["The gradients are for atoms at rest. Vzz is the tensor's principal value of largest size. A coupling is the size of eQVzz/h, for the isotope's tabulated quadrupole moment Q (Stone, IAEA, INDC(NDS)-0833, 2021). A site's number counts its element's sites in the structure's order.", "The remaining notes are on the crystal's structure and ground state.", "The gap in r²SCAN is typically 20 to 30% too narrow, by our tests."], "caution": "Some of these results are doubtful; see the notes after them.", "structure": {"cell": {"a": 10.512, "b": 7.396, "c": 6.916, "beta": 103.83}, "sites": [["La", "4i", 0.235, 0, 0.1348], ["Cr", "4i", 0.3639, 0, 0.7394], ["Br", "4i", 0.0238, 0, 0.7537], ["O", "4i", 0.2908, 0, 0.505], ["O", "4i", 0.4792, 0, 0.2359], ["O", "8j", 0.1806, 0.3243, 0.1408]], "relaxed_in": "r²SCAN", "starting_structure": "a calculated one from the Alexandria database"}, "values": {"sites": {"La": {"Vzz_1e21_V_per_m2": 1.38, "asymmetry": 0.55, "isotope": "139La", "quadrupole_coupling_size_MHz": 6.87, "highest_NQR_line_MHz": 1.43}, "Cr": {"Vzz_1e21_V_per_m2": 3.26, "asymmetry": 0.31, "isotope": "53Cr", "quadrupole_coupling_size_MHz": 11.8, "highest_NQR_line_MHz": 6.0}, "Br": {"Vzz_1e21_V_per_m2": 7.26, "asymmetry": 0.17, "Vzz_axis": "at 39° to its shortest bond (to La)", "isotope": "79Br", "quadrupole_coupling_size_MHz": 54.2, "highest_NQR_line_MHz": 27.2}, "O1": {"Vzz_1e21_V_per_m2": 3.5, "asymmetry": 0.93, "isotope": "17O", "quadrupole_coupling_size_MHz": 2.16, "highest_NQR_line_MHz": 0.579}, "O2": {"Vzz_1e21_V_per_m2": 3.46, "asymmetry": 0.85, "isotope": "17O", "quadrupole_coupling_size_MHz": 2.14, "highest_NQR_line_MHz": 0.581}, "O3": {"Vzz_1e21_V_per_m2": 4.31, "asymmetry": 0.87, "isotope": "17O", "quadrupole_coupling_size_MHz": 2.67, "highest_NQR_line_MHz": 0.721}}}, "ground_state": {"method": "r²SCAN", "program": "dft", "energy_above_hull_meV_per_atom": 0, "magnetic_order": "none"}, "notes_on_the_results": {"notes": ["By Löwdin's projections, Br's p orbital along the axis of Vzz holds 1.74 electrons, and the two across it 1.84 each on average. These counts move charge from anions to cations, so they compare only between sites with like neighbours, and to about 0.03 electron. In our tests an imbalance of under 0.2 electron followed the gradient poorly.", "Where the asymmetry is near 1, Vzz's sign and axis say little."]}, "run_times": {"this_property": ["r²SCAN single point with electric field gradients (14 atoms, 160 k-points): 7 s on 16 vCPUs (AMD EPYC).", "r²SCAN single point (14 atoms, 160 k-points): 12 s on 16 vCPUs (AMD EPYC).", "Together these used 5.1 vCPU-minutes."]}}